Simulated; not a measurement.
{"material": "amorphous Ta₆₅Al₃₅ oxide", "nominal_atomic_percent": {"Al": 11.11, "O": 68.25, "Ta": 20.63}, "how_its_cells_were_made": "The learned potential PET-MAD-S 1.6 cooled 6 melts of about 101 atoms (starting temperature 4200 to 4400 K) at 93 to 98 K/ps, with its pressure corrected to DFT's, to 45% of their starting temperature, and then to 300 K in a few ps. VASP, in r²SCAN+rVV10 without spin, then relaxed each glass's atoms and volume at 0 K. Springs kept the hot anions from pairing. So fast a quench leaves more disorder than a real glass has, and the composition may really crystallise or unmix.", "cells": 6, "density": {"method": "The volume that VASP's r²SCAN+rVV10 gave after the learned potential's quench.", "known_error": "It was 4% from the measured density (root mean square) in 45 oxide glasses and dense films.", "g_per_cm3": 6.47}, "thermal_conductivity": {"method": "Calculated by the harmonic theory of Allen and Feldman, in r²SCAN+rVV10 without spin, by our plane-wave PAW DFT code. That relaxed each cell's atoms again at its volume, to 0.003 eV/Å, and found its force constants by perturbation theory, at 500 eV and Γ. They were interpolated to 4×4×4 wavevectors, with the long-ranged forces of the Born charges. A mode's diffusivity sums its couplings to the others by the heat flux, and we gave that sum's delta function a Gaussian's standard deviation of 1.2 meV, which is four spacings of the lower half of the modes. The modes have Bose–Einstein statistics, and the structure is frozen at every temperature. Anharmonicity, the long free paths of sound waves, any electrons' heat and a film's interfaces are left out.", "known_error": "It usually reads low, and it failed its check on films. For about 55 bulk oxide glasses at room temperature, it gave a median 0.8 of the measured value, and 0.65 to 1.1 for eight in ten. About a quarter of those were measured as diffusivities, which we multiplied by our own heat capacities. For 19 oxide and nitride films the median was 0.8 too, but that range was 0.5 to 1.6, and it predicted the changes between one laboratory's films no better than assuming none. In–Zn and In–Ga–Zn oxides read 0.45 to 0.75, and no oxide of Hf or Zr could be checked. Other temperatures are nearly unchecked, and the cold values can be much lower still, as Si₃N₄'s was at 100 K.", "numerical_tests": "In tests on three to fourteen oxide cells each, other k-points, a higher cutoff or HSE06 moved the value at 300 K by under 2%. Twice the atoms moved Al₂O₃'s by 2%, and SiO₂'s by −1 ± 8%. VASP's force constants, with our own sum, agreed within 3% in two cells.", "cautions": ["Some of these results are doubtful; see the notes after them."], "at_300_k_w_per_m_k": 0.729, "its_standard_error_over_the_cells": 0.03, "by_cell_at_300_k_w_per_m_k": {"1": 0.701, "2": 0.741, "3": 0.719, "4": 0.871, "5": 0.681, "6": 0.664}, "thermal_diffusivity_at_300_k_mm2_per_s": 0.325, "by_temperature_w_per_m_k": {"100 K": 0.367, "150 K": 0.503, "200 K": 0.602, "250 K": 0.675, "300 K": 0.729, "400 K": 0.803, "500 K": 0.846, "600 K": 0.873}, "notes_on_the_results": {"cautions": ["In cell 2, some interpolated modes away from Γ are imaginary, and are left out."]}}, "minimum_thermal_conductivity": {"method": "Cahill and Pohl's formula, for comparison, with the speeds of sound from Voigt's averages of VASP's r²SCAN+rVV10 elastic constants. For those a learned potential proposed how the ions follow a strain.", "known_error": "For about 75 oxides and nitrides, the value at 300 K was a median 1.0 times the measured one, and 0.7 to 1.6 for eight in ten. Such cells' Young's moduli average about a fifth under the measured ones, so the speeds are probably a tenth low.", "longitudinal_and_transverse_speeds_km_per_s": [4.38, 2.43], "at_300_k_w_per_m_k": 0.85, "at_high_temperature_w_per_m_k": 0.92}, "thermodynamics": {"method": "Our harmonic sums over the same r²SCAN+rVV10 modes of our DFT code, at constant volume.", "known_error": "They weren't checked against measurements. They leave out anharmonicity, expansion, the glass transition and the configurational entropy.", "heat_capacity_j_per_g_k": {"100 K": 0.14, "150 K": 0.211, "200 K": 0.268, "250 K": 0.312, "300 K": 0.346, "400 K": 0.392, "500 K": 0.42, "600 K": 0.438}, "vibrational_entropy_at_300_k_j_per_k_and_mole_of_atoms": 18.7, "zero_point_energy_mev_per_atom": 77.2}, "vibrations": {"method": "Our sums over the same harmonic r²SCAN+rVV10 modes and Allen–Feldman diffusivities of our DFT code, with the cells pooled. A participation ratio is 1 where all atoms share a mode's energy equally.", "known_error": "They weren't checked against measurements. In four cells of various glasses, VASP's wavenumbers agreed within about 5 cm⁻¹ (root mean square). So small a cell describes the lowest band poorly, and overstates a localised mode's participation ratio.", "columns": ["per cent of the modes", "their mean diffusivity in mm²/s", "per cent of the conductivity at 300 K", "their mean participation ratio at Γ", "per cent of the infrared intensity at Γ, by the Born charges of every cell"], "by_wavenumber_per_cm": {"0 to 100": [9.5, 0.541, 21.9, 0.22, 0.6], "100 to 200": [15.6, 0.358, 23.2, 0.34, 3.5], "200 to 300": [15.6, 0.346, 20.7, 0.42, 10.6], "300 to 400": [14.0, 0.3, 14.6, 0.38, 10.5], "400 to 500": [11.4, 0.206, 7.1, 0.29, 9.9], "500 to 600": [8.7, 0.164, 3.6, 0.2, 15.5], "600 to 700": [8.2, 0.215, 3.6, 0.19, 21.8], "700 to 800": [6.3, 0.259, 2.6, 0.19, 14.6], "800 to 900": [4.6, 0.295, 1.7, 0.2, 6.9], "900 to 1000": [4.6, 0.236, 1.1, 0.15, 4.6], "1000 to 1100": [1.6, 0.109, 0.1, 0.06, 1.4]}}, "dielectric_response": {"method": "Perturbation theory in r²SCAN+rVV10 by our DFT code, on a shifted 2×2×2 mesh, with the ions' part from the harmonic modes at Γ. One soft mode can dominate that part in a cell, so these are medians over every cell.", "known_error": "These weren't themselves checked against measurements. In 356 oxide cells both constants were a median 2% above those of a method in VASP, whose static constant erred by about 25% against measured oxides. That one was 1.6 to 1.8 times too high for five of nine films with much La or Zr, and only 0.4 to 0.6 of the four highest measured constants, those of Nb₂O₅, SrTa₂O₆, LaLuO₃ and a bismuth borate.", "electronic_dielectric_constant": 3.79, "static_dielectric_constant": 15.6, "mean_born_charges_e": {"Al": 3.18, "O": -2.27, "Ta": 5.83}}, "run_times": ["r²SCAN+rVV10 relaxation, perturbation theory with a field and Allen–Feldman sums in our DFT code, 6 runs (100 to 101 atoms): 461 to 595 s each on 16 vCPUs (AMD EPYC)."]}